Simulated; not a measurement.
{"formula": "SrPtSb2", "space_group": "P2_1/m", "property": "orbital make-up of the electronic states", "method": {"name": "r²SCAN+rVV10, with Löwdin's projections of the states", "program": "our DFT code", "known_error": "In our tests on 61 crystals, our DFT code and VASP agreed within 0.05 eV on a centre and 1 point on a share nine times in ten, but another choice of orbitals often changes a share by 10 to 60% of itself, and typically moves a centre by 0.1 eV, or by 0.3 for an early metal's d and 0.7 for a metal's p."}, "notes": ["Our DFT code projects the states on free atoms' orbitals, made orthogonal by Löwdin's method, and our own script averages over energy, so counts and shares are approximate.", "A shell's centre is the mean energy of the middle 80% of its filled states, over all its element's atoms, and its marks are the means around their 10% and 90% points. Its count includes its share of the bonds, so a formally empty shell has one too.", "Energies are from the Fermi level, and states are counted down to −12 eV, or −17 for Sb 5s and Sb 5p. A shell may have gaps between its marks, so its centre is a mean and needn't be a level. Weight in a distant band can pull a mark far out, and the centre too.", "Densities of states are of both spins, and are converged to about 5%, except beside narrow peaks and in dips. Those at the Fermi level are averaged over about 0.1 eV, so beside a steep edge they take in its tail.", "The rest of the states lies in shells that aren't named, such as most elements' outer s, or in no orbital, as between the atoms. Most metals' empty p shells aren't projected on, so their neighbours' counts and shares take in part of that weight.", "The empty d shell of Sr is projected on for the shares, and not for the counts.", "The d shell of Sr is wide enough to take in part of the neighbours' states, so its weight at the Fermi level can be too high.", "These states are calculated without spin–orbit coupling, which would split Pt 5d and Sb 5p."], "values": {"filled_shells": {"Pt 5d": {"electrons_per_atom": 9.1, "centre_eV": -3.87, "lower_mark_eV": -5.5, "upper_mark_eV": -1.9}, "Sb 5s": {"electrons_per_atom": 1.7, "centre_eV": -9.76, "lower_mark_eV": -11.6, "upper_mark_eV": -3.3}, "Sb 5p": {"electrons_per_atom": 3.7, "centre_eV": -3.49, "lower_mark_eV": -6.7, "upper_mark_eV": -0.8}}, "states_at_the_fermi_level_per_eV_per_atom": 0.3, "mean_states_per_eV_per_atom_in_ranges_from_the_fermi_level": {"−1.5 to 0 eV": 0.44, "−0.3 to 0 eV": 0.32, "0 to 0.3 eV": 0.32, "0 to 1.5 eV": 0.36}, "shares_at_the_fermi_level_percent": {"Sb 5p": 52, "Pt 5d": 19, "Sr 4d": 13, "Sb 5s": 7, "the rest": 9}, "states_at_the_fermi_level_per_eV_per_atom_of_its_element": {"Sr 4d": 0.16, "Pt 5d": 0.22, "Sb 5s": 0.042, "Sb 5p": 0.31}}, "structure": {"cell": {"a": 4.689, "b": 5.01, "c": 9.343, "beta": 104.5}, "sites": [["Sr", "2e", 0.1056, 0.25, 0.213], ["Pt", "2e", 0.3145, 0.25, 0.6293], ["Sb", "2e", 0.4664, 0.25, 0.9203], ["Sb", "2e", 0.7452, 0.25, 0.4901]], "relaxed_in": "r²SCAN+rVV10", "starting_structure": "a calculated one from the Alexandria database"}, "ground_state": {"method": "r²SCAN+rVV10", "program": "our DFT code", "energy_above_hull_meV_per_atom": 54, "magnetic_order": "none"}, "notes_on_the_results": {"notes": ["Within 1.5 eV of the Fermi level the density of states, per eV and atom and averaged over about 0.1 eV, is highest (0.64) at the lower end of that range. Within 1.5 eV of the Fermi level it is lowest (0.30) at −0.05 eV.", "The remaining notes are on the crystal's structure and ground state.", "The crystal's structure is within 0.1 Å of space group Cmcm."]}, "run_times": {"this_property": ["Our DFT code, r²SCAN+rVV10 single point with density of states, 2 runs (8 atoms, 224 k-points, 1,560-point k-mesh for the density of states): 33 to 36 s each on 16 vCPUs (AMD EPYC).", "Of these, the runs added for the analysis of the shells (methods run: r²SCAN+rVV10) used 9.6 vCPU-minutes.", "Of these, the runs added for the analysis of the Fermi level (methods run: r²SCAN+rVV10) used 8.8 vCPU-minutes.", "A calculation may also rest on runs that weren't added for it."]}}